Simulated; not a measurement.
{"formula": "SrCuBiSb", "space_group": "P4/nmm", "property": "relaxed structure and formation energy", "method": {"name": "r²SCAN+rVV10", "program": "our DFT code"}, "notes": ["A learned potential took the relaxation's first steps, and DFT finished it. No distortion of lower symmetry was looked for, except any that an order of spins or orbitals brings, so the crystal may be unstable against one.", "The values with spin–orbit coupling rest on a further run, with no atom moved. All the others leave it out. In our tests on six compounds, our DFT code and VASP differed by 0.01 eV per atom on average in the coupling's effect on the formation energy.", "The hull is built from a list of measured and predicted phases of these elements, in the same method. Most of those were relaxed by a learned potential and then loosely by DFT, which in a few left the potential's cell as it was.", "In our tests the cohesive energies of 22 transition metals missed by 0.4 eV per atom on average, and a compound carries its elements' errors in proportion.", "Without spin–orbit coupling, which lowers free atoms of Tl, Pb, Bi and Po, the cohesive energy is too high.", "The states at the Fermi level are averaged over about 0.1 eV.", "Our list of phases has no other structure of this formula, so none was compared."], "values": {"formation_energy_eV_per_atom": -0.571, "energy_above_hull_meV_per_atom": 52, "cohesive_energy_eV_per_atom": 3.43, "band_gap_eV": 0.0, "states_at_fermi_level_per_eV_per_atom": 0.44, "unenhanced_sommerfeld_coefficient_mJ_per_K2_per_mol_of_atoms": 1.04, "density_g_per_cm3": 7.43, "volume_Å3_per_atom": 26.94, "magnetic_order": "none", "formation_energy_with_spin_orbit_eV_per_atom": -0.584, "band_gap_with_spin_orbit_eV": 0.0, "states_at_fermi_level_with_spin_orbit_per_eV_per_atom": 0.44, "dimensions_of_bonding": 3, "is_polar": false, "nearest_neighbours_Å": {"Cu–Sb": 2.63, "Bi–Bi": 3.17, "Sr–Sb": 3.38}, "neighbours": {"Sr": "4 Sb at 3.38 Å, 4 Cu at 3.38 Å and 4 Bi at 3.61 Å [1 more Sb at 3.90 Å]", "Cu": "4 Sb at 2.63 Å, 4 Cu at 3.17 Å and 4 Sr at 3.38 Å", "Bi": "4 Bi at 3.17 Å and 4 Sr at 3.61 Å", "Sb": "4 Cu at 2.63 Å and 4 Sr at 3.38 Å [1 more Sr at 3.90 Å]"}, "lowest_mixture_of_other_formulas": [{"formula": "SrCuSb", "space_group": "P6_3/mmc", "share_of_atoms": 0.75, "formation_energy_eV_per_atom": -0.83, "structure_is_from": "the Materials Project"}, {"formula": "Bi", "share_of_atoms": 0.25}], "energy_above_that_mixture_meV_per_atom": 52}, "structure": {"origin_choice": 2, "cell": {"a": 4.489, "c": 10.696}, "sites": [["Sr", "2c", 0.25, 0.25, 0.2361], ["Cu", "2a", 0.75, 0.25, 0], ["Bi", "2b", 0.75, 0.25, 0.5], ["Sb", "2c", 0.25, 0.25, 0.8713]], "relaxed_in": "r²SCAN+rVV10", "before_relaxation": {"source": "a calculated one from the Alexandria database", "space_group": "P4/nmm", "origin_choice": 2, "cell": {"a": 4.549, "c": 10.757}, "sites": [["Sr", "2c", 0.25, 0.25, 0.2328], ["Cu", "2a", 0.75, 0.25, 0], ["Bi", "2b", 0.75, 0.25, 0.5], ["Sb", "2c", 0.25, 0.25, 0.8691]]}}, "notes_on_the_results": {"notes": ["The formation energy is relative to fcc Sr (ferromagnetic in r²SCAN+rVV10, unlike the real metal; the moments lower that metal by about 8 meV per Sr atom), fcc Cu, rhombohedral Bi and rhombohedral Sb.", "No lower state came from starting with parallel or opposed spins."], "on_the_method": {"known_error": "On compounds with a large volume per atom in our tests, it missed measured formation enthalpies by 0.06 eV per atom and volumes by 1.7% on average. Its competing phases and elements may have used any of our builds. Put on one zero, their energies agreed within 0.13 meV per atom in nine of ten, but about one magnetic run in fifty ended in another state."}}, "run_times": {"relaxation_and_ground_state": ["The learned potential PET-MAD, first guess at the structure, which DFT may not use (8 atoms): 8 s on 4 vCPUs (AMD EPYC).", "Our DFT code, r²SCAN+rVV10 single point, 6 runs (8 atoms): from 8 s (144 k-points, light settings) to 19 s (144 k-points, spin-polarised, light settings) on 4 vCPUs (AMD EPYC), summing to 72 s.", "Our DFT code, r²SCAN+rVV10 single point, 3 runs (16 atoms, 72 k-points, spin-polarised, light settings): 11 to 13 s each on 16 vCPUs, summing to 36 s.", "Our DFT code, r²SCAN+rVV10 relaxation (8 atoms, 196 k-points, 6 steps): 11 s on 16 vCPUs (AMD EPYC).", "Our DFT code, r²SCAN+rVV10 single point with band energies (8 atoms, 196 k-points, bands at 121 k-points): 12 s on 16 vCPUs (AMD EPYC).", "Our DFT code, r²SCAN+rVV10 single point with density of states (8 atoms, 147 k-points, 1,176-point k-mesh for the density of states): 9 s on 16 vCPUs (AMD EPYC).", "Our DFT code, r²SCAN+rVV10+SOC single point with density of states (8 atoms, 147 k-points, 1,176-point k-mesh for the density of states): 26 s on 16 vCPUs (Intel Xeon).", "Together these used 30 vCPU-minutes."]}}